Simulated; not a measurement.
{"formula": "SrO", "space_group": "Fm-3m", "property": "Seebeck coefficient against doping and temperature", "of": {"carriers": "holes"}, "method": {"name": "Boltzmann equation at a constant relaxation time, on HSE06's bands with spin–orbit coupling, as our own script fitted them to its levels and r²SCAN's", "program": "The DFT code and BoltzTraP2 26.3.1", "known_error": "In our only tests with gaps over 1 eV in r²SCAN, on three oxides and TiCoSb, whose gaps reach 2.2 eV, it fell short of all 14 measured coefficients, typically by a third."}, "notes": ["BoltzTraP2 interpolated the bands from 190 k-points that symmetry leaves distinct, and misses further points near the edges by about 1 meV.", "Each mass is that of one parabolic band with as many holes and the same conductivity or Seebeck coefficient.", "While one sign of carrier conducts, the coefficient depends on how the relaxation time changes with energy, and not on its length. The second set of values has scattering in proportion to the density of states, which in doped crystals missed measurements by more, nearly always falling short, and sometimes had the wrong sign.", "Doping only moves the Fermi level in the static crystal's bands, which is crude at 10²¹ per cm³. Phonon drag and polarons are left out, and whether the crystal can be so doped or so heated isn't calculated.", "The remaining notes are on the crystal's structure and ground state.", "The gap in r²SCAN is typically 20 to 30% too narrow, by our tests."], "caution": "Some of these results are doubtful; see the notes after them.", "values": {"net_doping_per_cm3": [1e+18, 1e+19, 1e+20, 1e+21], "seebeck_coefficient_microvolt_per_K": {"300 K": [691, 494, 308, 167], "600 K": [845, 647, 450, 265], "900 K": [906, 708, 510, 316]}, "seebeck_coefficient_with_scattering_by_density_of_states_microvolt_per_K": {"300 K": [570, 373, 187, 64], "600 K": [715, 517, 322, 156], "900 K": [804, 606, 409, 226]}, "conductivity_over_relaxation_time_1e18_per_ohm_m_s": {"300 K": [0.018, 0.18, 1.8, 18], "600 K": [0.017, 0.17, 1.7, 17], "900 K": [0.016, 0.16, 1.6, 16]}, "fermi_level_below_the_valence_band_top_eV": {"300 K": [-0.13, -0.07, 0.0, 0.08], "600 K": [-0.34, -0.22, -0.1, 0.03], "900 K": [-0.58, -0.4, -0.22, -0.04]}, "conductivity_mass_in_electron_masses": {"300 K": [1.5, 1.5, 1.6, 1.6], "600 K": [1.6, 1.6, 1.6, 1.7], "900 K": [1.7, 1.7, 1.7, 1.8]}, "seebeck_mass_in_electron_masses": {"300 K": [4.6, 4.7, 5.0, 7.2], "600 K": [7.6, 7.6, 7.7, 8.2], "900 K": [8.2, 8.2, 8.2, 8.3]}, "highest_power_factor_over_relaxation_time_1e10_W_per_m_K2_s": {"300 K": 50, "600 K": 120, "900 K": 160}, "doping_at_that_power_factor_per_cm3": {"300 K": 1e+21, "600 K": 1e+21, "900 K": 1e+21}, "seebeck_coefficient_at_that_power_factor_microvolt_per_K": {"300 K": 167, "600 K": 265, "900 K": 316}, "gap_of_these_bands_eV": 4.77}, "structure": {"cell": {"a": 5.16}, "sites": [["Sr", "4a", 0, 0, 0], ["O", "4b", 0.5, 0.5, 0.5]], "relaxed_in": "r²SCAN", "starting_structure": "a measured one from the Crystallography Open Database"}, "ground_state": {"method": "r²SCAN", "program": "dft", "energy_above_hull_meV_per_atom": 0, "magnetic_order": "none"}, "notes_on_the_results": {"notes": ["The bands are r²SCAN's, corrected by a fit to HSE06's own levels at 58 k-points. Near the edges the fit misses a point that is left out of it by about 1 meV, on average.", "The bands have a gap of 4.77 eV, against a gap of 3.78 eV in r²SCAN with spin–orbit coupling.", "Within 0.3 eV of their top, the valence bands have maxima at Γ (one valley, shared by 2 bands), at Γ (one valley, 0.07 eV lower), at X (3 valleys, 0.08 eV lower) and at X (3 valleys, 0.16 eV lower). Valleys with a barrier of under 15 meV between them count as one.", "The highest power factor is sought among the dopings of 10¹⁷ to 10²¹ per cm³ that give the coefficient the carriers' own sign, and leave the Fermi level within 0.5 eV of the gap. At 300, 600 and 900 K it is still rising at one of those limits.", "The remaining notes are on the crystal's structure and ground state.", "Learned potentials relaxed some other structures of this formula and put them higher, and DFT didn't calculate them, so one may still be lower."]}, "run_times": {"this_property": ["r²SCAN+SOC single point with band energies, 4 runs (2 atoms, 7×7×7 k-mesh): from 5 s (bands at 110 k-points) to 6 s (bands at 65 k-points) on 4 vCPUs, summing to 22 s.", "Gaussian-process model of a hybrid's correction to the bands, 3 runs: 1 s each on 4 vCPUs (Intel Xeon), summing to 3 s.", "HSE06+SOC single point with band energies, 2 runs (2 atoms, 5×5×5 k-mesh, light settings): 22 s (bands at 20 k-points) and 28 s (bands at 28 k-points) on 16 vCPUs.", "BoltzTraP2, band interpolation and Boltzmann transport (2 atoms, 4 bands, 190 irreducible k-points): 9 s on 4 vCPUs (Intel Xeon).", "BoltzTraP2, band interpolation and search for valleys (2 atoms, 4 bands, 190 irreducible k-points): 6 s on 4 vCPUs (Intel Xeon).", "Together these used 16 vCPU-minutes."]}}